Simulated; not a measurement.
{"formula": "SnSe2", "space_group": "P-3m1", "property": "relaxed structure and ground state", "method": {"name": "rev-vdW-DF2", "program": "VASP 6.6.1", "in_general": "The crystal is relaxed with density functional theory in VASP, a plane-wave PAW code, using rev-vdW-DF2, a nonlocal van der Waals functional, with spin. DFT starts from a learned potential's guess (PET-MAD or PET-OMat) where that lies near the starting structure, and from the starting structure too where the guess goes far. A few collinear magnetic orders are tried wherever a moment survives, and the relaxation keeps the starting symmetry unless such an order lowers it. All this is at 0 K, for perfectly ordered crystals, without zero-point energy, spin–orbit coupling or a Hubbard U. VASP gives the energies, forces and stresses, and our own optimiser moves the atoms and the cell, with the stress corrected for the finite cutoff."}, "values": {"volume_Å3_per_atom": 26.27, "density_g_per_cm3": 5.83, "formation_energy_eV_per_atom": -0.339, "band_gap_eV": 0.31, "least_direct_gap_eV": 0.68, "magnetic_order": "none"}, "structure": {"cell": {"a": 3.864, "c": 6.094}, "sites": [["Sn", "1a", 0, 0, 0], ["Se", "2d", "1/3", "2/3", 0.2625]], "relaxed_in": "rev-vdW-DF2", "starting_structure": "a measured one from the Crystallography Open Database", "before_relaxation": {"space_group": "P-3m1", "cell": {"a": 3.811, "c": 6.136}, "sites": [["Sn", "1a", 0, 0, 0], ["Se", "2d", "1/3", "2/3", 0.249]]}}, "measured": ["Measured at an unlisted temperature: a = 3.811 Å and c = 6.136 Å (Liu and Chang, Journal of Alloys and Compounds, 1992; COD 1548807). The relaxed volume is 2.1% larger. In the measured cell, the relaxed fractional coordinates put every atom within 0.09 Å of its measured place."], "notes_on_the_results": {"notes": ["Relaxed SnSe₂: space group P-3m1, 3 atoms in the primitive cell, 26.27 Å³ per atom, 5.83 g/cm³", "Neighbours: Sn has 6 Se at 2.75 Å [SnSe₆ octahedron]. Se has 3 Sn at 2.75 Å. The shortest Sn–Sn distance is 3.86 Å.", "The strongest bonds, judged by their lengths, form layers, and the shortest contact between those is Se–Se at 3.65 Å.", "Formation energy: −0.339 eV per atom, from grey Sn (space group Fd-3m) and trigonal Se (space group P3_121).", "Magnetism: no moments survive from a start with parallel spins.", "Band gap (rev-vdW-DF2): 0.31 eV, indirect, from a point near k = (0.07, 0.07, 0) to a point near k = (0, 0.43, 0.35). The least direct gap is 0.68 eV, at Γ. Here k is in the reciprocal axes of the conventional cell."]}, "run_times": {"this_calculation": ["VASP, rev-vdW-DF2 single point (3 atoms, 75 k-points, spin-polarised, light settings): 18 s on 16 vCPUs (Intel Xeon).", "The learned potential PET-OMat, finite-difference Hessian to precondition DFT's relaxation, 3 runs (3 atoms): 9 to 11 s each on 4 vCPUs (Intel Xeon), summing to 30 s.", "VASP, rev-vdW-DF2 relaxation, 3 runs (3 atoms): from 38 s (144 k-points, 3 steps) to 57 s (144 k-points, 4 steps) on 16 vCPUs (AMD EPYC), summing to 2.5 min.", "VASP, rev-vdW-DF2 single point with band energies (3 atoms, 288 k-points, bands at 266 k-points): 49 s on 16 vCPUs (AMD EPYC).", "Together these used 59 vCPU-minutes."]}}